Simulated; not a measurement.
{"formula": "CaCo2AsP", "space_group": "I4mm", "property": "optical response and colour of a metal", "method": {"name": "r²SCAN", "program": "dft", "known_error": "In our tests on 21 metals, its reflectance near 633 nm missed the measured one by 4 percentage points in the median, but by 19 to 28 in copper, TiN and AuAl₂, and in an earlier test by 38 in VN."}, "notes": ["The spectrum is that of independent particles, without local fields or spin–orbit coupling. The free electrons' damping isn't calculated, but taken as 0.1 eV. The transitions between bands are smeared by 0.1 eV, and their lifetimes, which would smooth peaks and dips, are left out.", "A reflectance is a flat surface's at normal incidence, and the colour is that of its mirror reflection in daylight. They and ε are means over polarisations. The film is free-standing and has that mean ε, and the sunlight is AM1.5G. The sphere is far smaller than the wavelength, and a value for a range is a mean over photon energy.", "These are the figures of the magnetic order that is given, and can change much with that order. The plasma energy and colour can be far off if the moments are false.", "The lowest plasmon is taken as the first energy at which ε₁ rises through zero with an ε₂ under 2, or under 5 if that zero is sharp. The strongest peak of energy loss can lie far higher. Over 8 eV ε₁ often grazes zero, so the plasmon can be many eV wide, and another zero could have counted. Its energy hasn't been tested against measurement.", "The remaining notes are on the crystal's structure and ground state.", "r²SCAN puts the magnetic metals Cr, Fe and Co too low in energy beside many of their compounds, so one that has been made can seem unstable, most of all where that element is among its competing phases.", "r²SCAN can give a metal moments that are too large, or that the real one lacks, and can choose the wrong order."], "values": {"unscreened_plasma_energy_of_free_electrons_eV": 4.21, "least_unscreened_plasma_energy_over_polarisations_eV": 4.0, "polarisation_of_plasmon_and_onset": "along c", "lowest_plasmon_eV": 17.94, "interband_onset_eV": null, "reflectance_percent": {"450 nm": 36, "550 nm": 46, "633 nm": 50, "650 nm": 50}, "permittivity_at_633_nm": {"ε1": 0.85, "ε2": 16}, "interband_ε2": {"0.5 eV": 29, "0.75 eV": 20, "1 eV": 17, "1.25 eV": 19, "1.5 eV": 16, "2 eV": 15, "3 eV": 8.8, "5 eV": 7.5}, "colour_CIELAB": {"L*": 74, "a*": -2, "b*": 11, "C*": 11}, "sunlight_absorbed_by_an_opaque_piece_percent": 49, "daylight_through_a_10_nm_film_percent": 32, "width_of_hyperbolic_range_eV": 0.0, "absorption_of_a_small_sphere_in_water_um2_per_um3": {"400 to 700 nm": 21, "700 to 1350 nm": 7.4}, "mean_interband_ε2_from_800_to_2500_nm": 20}, "structure": {"cell": {"a": 3.913, "c": 9.888}, "sites": [["Ca", "2a", 0, 0, 0], ["Co", "4b", 0, 0.5, 0.2413], ["As", "2a", 0, 0, 0.3671], ["P", "2a", 0, 0, 0.6391]], "relaxed_in": "r²SCAN", "starting_structure": "a calculated one from the Open Quantum Materials Database"}, "ground_state": {"method": "r²SCAN", "program": "dft", "energy_above_hull_meV_per_atom": 63, "magnetic_order": "ferromagnetic"}, "notes_on_the_results": {"notes": ["The free electrons' plasma energy is 4.21 eV (4.0 across c and 4.6 along c). The plasmon is given for light polarised along c, where the crystal conducts best. That polarisation's ε₁ first rises through zero at 2.49 eV, but with an ε₂ of 6.6 that is too damped to count as a plasmon. The lowest zero that is sharp, or has little loss, is the plasmon at 17.94 eV.", "Up to 8 eV, the mean ε₂ of the transitions between bands has a local peak of 9.8 at 4.6 eV. For light polarised along c, the ε₂ of the transitions between bands is already over 1 at 0.3 eV, the lowest energy that is looked at, so no onset is given. A clear window, in which it stays under 1 just above the plasmon, is looked for only where the plasmon lies under 5 eV.", "At 633 nm, by axis, ε is 2.4 + 20i across c and −2.2 + 8.6i along c. Depending on the polarisation, it reflects 52% across c and 46% along c, a contrast of 6 points.", "The absorption of a small sphere of it in water has no strong, clear peak between 0.5 and 5 eV, but rises to 53 μm² per μm³ by 5 eV. The sphere's plasmon needs ε₁ near −3.5 and a small ε₂.", "From 5.88 eV to 8 eV, the highest that is looked at, ε₁ is negative for one polarisation and positive for another, and that is the widest of several such stretches. But to count as hyperbolic it has to be larger in size than ε₂ in both, and no such range is 0.05 eV wide. Within that stretch it comes nearest at 6.72 eV, where ε is 1.8 + 4.6i across c and −2.1 + 6.7i along c."]}, "run_times": {"this_property": ["r²SCAN single point with independent-particle optics (5 atoms, 1,200 k-points, 300-point k-mesh for the optics, 73 bands, k·p interpolation between the k-points, spin-polarised): 66 s on 4 vCPUs (AMD EPYC)."]}}